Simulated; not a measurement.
{"formula": "AgGeF5", "space_group": "C2/c", "property": "Seebeck coefficient against doping and temperature", "of": {"carriers": "holes"}, "method": {"name": "Boltzmann equation at a constant relaxation time, on r²SCAN's bands with spin–orbit coupling", "program": "The DFT code and BoltzTraP2 26.3.1", "known_error": "In our only tests with gaps over 1 eV in r²SCAN, on three oxides and TiCoSb, whose gaps reach 2.2 eV, it fell short of all 14 measured coefficients, typically by a third."}, "notes": ["BoltzTraP2 interpolated the bands from 150 k-points that symmetry leaves distinct, and misses further points near the edges by about 1 meV.", "Each mass is that of one parabolic band with as many holes and the same conductivity or Seebeck coefficient.", "The values without an axis are for grains of all orientations side by side. In so low a symmetry the axes are the conductivity's principal ones, which are found anew at each doping and temperature.", "While one sign of carrier conducts, the coefficient depends on how the relaxation time changes with energy, and not on its length. The second set of values has scattering in proportion to the density of states, which in doped crystals missed measurements by more, nearly always falling short, and sometimes had the wrong sign.", "Doping only moves the Fermi level in the static crystal's bands, which is crude at 10²¹ per cm³. Phonon drag and polarons are left out, and whether the crystal can be so doped or so heated isn't calculated.", "The remaining notes are on the crystal's structure and ground state.", "r²SCAN puts Cu's and Ag's filled d levels too high, so such a compound's gap is typically 1 to 2 eV too narrow, and can close."], "caution": "Some of these results are doubtful; see the notes after them.", "structure": {"cell": {"a": 8.559, "b": 9.719, "c": 6.117, "beta": 125.13}, "sites": [["Ag", "4e", 0, 0.1296, 0.25], ["Ge", "4c", 0.25, 0.25, 0], ["F", "4e", 0, 0.6821, 0.25], ["F", "8f", 0.1588, 0.0887, 0.0122], ["F", "8f", 0.2378, 0.3068, 0.2651]], "relaxed_in": "r²SCAN", "starting_structure": "a calculated one from the Alexandria database"}, "values": {"net_doping_per_cm3": [1e+18, 1e+19, 1e+20, 1e+21], "seebeck_coefficient_microvolt_per_K": {"300 K": [865, 667, 468, 268], "600 K": [884, 686, 487, 287], "900 K": [900, 701, 502, 303]}, "seebeck_coefficient_with_scattering_by_density_of_states_microvolt_per_K": {"300 K": [898, 700, 501, 304], "600 K": [920, 722, 524, 323], "900 K": [922, 724, 525, 325]}, "seebeck_coefficient_by_axis_microvolt_per_K": {"best conducting": {"300 K": [865, 667, 468, 268], "600 K": [891, 693, 494, 294], "900 K": [907, 709, 510, 311]}, "second": {"300 K": [871, 673, 474, 274], "600 K": [879, 680, 481, 280], "900 K": [886, 688, 489, 288]}, "third": {"300 K": [855, 657, 458, 256], "600 K": [878, 679, 481, 280], "900 K": [903, 704, 506, 307]}}, "conductivity_over_relaxation_time_1e18_per_ohm_m_s": {"300 K": [0.00044, 0.0044, 0.044, 0.43], "600 K": [0.0003, 0.003, 0.03, 0.29], "900 K": [0.00022, 0.0022, 0.022, 0.21]}, "conductivity_over_relaxation_time_by_axis_1e18_per_ohm_m_s": {"best conducting": {"300 K": [0.00061, 0.0061, 0.061, 0.59], "600 K": [0.00042, 0.0042, 0.042, 0.41], "900 K": [0.00033, 0.0033, 0.032, 0.32]}, "second": {"300 K": [0.00046, 0.0046, 0.046, 0.45], "600 K": [0.00031, 0.0031, 0.031, 0.3], "900 K": [0.00022, 0.0022, 0.022, 0.21]}, "third": {"300 K": [0.00024, 0.0024, 0.024, 0.23], "600 K": [0.00015, 0.0015, 0.015, 0.14], "900 K": [0.00011, 0.0011, 0.011, 0.11]}}, "fermi_level_below_the_valence_band_top_eV": {"300 K": [-0.22, -0.16, -0.1, -0.04], "600 K": [-0.47, -0.35, -0.24, -0.11], "900 K": [-0.73, -0.56, -0.38, -0.2]}, "conductivity_mass_in_electron_masses": {"300 K": [64, 64, 64, 66], "600 K": [95, 95, 95, 98], "900 K": [130, 130, 130, 130]}, "seebeck_mass_in_electron_masses": {"300 K": [18, 18, 18, 17], "600 K": [10, 10, 10, 9.9], "900 K": [7.7, 7.7, 7.7, 7.5]}, "highest_power_factor_over_relaxation_time_1e10_W_per_m_K2_s": {"300 K": 3.1, "600 K": 2.4, "900 K": 1.9}, "doping_at_that_power_factor_per_cm3": {"300 K": 1e+21, "600 K": 1e+21, "900 K": 1e+21}, "seebeck_coefficient_at_that_power_factor_microvolt_per_K": {"300 K": 268, "600 K": 287, "900 K": 303}, "gap_of_these_bands_eV": 2.71}, "ground_state": {"method": "r²SCAN", "program": "dft", "energy_above_hull_meV_per_atom": 0, "magnetic_order": "none"}, "notes_on_the_results": {"notes": ["The holes are so heavy that they may hop rather than move in bands, which the calculation assumes.", "The bands have a gap of 2.71 eV, against a gap of 2.82 eV without spin–orbit coupling.", "Within 0.3 eV of their top, the valence bands have maxima at the zone-boundary point k = (0, 0, 0.5) (one valley), at the zone-boundary point k = (0, 0, 0.5) (one valley, 0.02 eV lower), at the zone-boundary point k = (0, 1, 0) (one valley, 0.03 eV lower), at the zone-boundary point k = (0, 1, 0) (one valley, 0.22 eV lower) and further off at other points. Here k is in the reciprocal axes of the conventional cell. Valleys with a barrier of under 15 meV between them count as one.", "The highest power factor is sought among the dopings of 10¹⁷ to 10²¹ per cm³ that give the coefficient the carriers' own sign, and leave the Fermi level within 0.5 eV of the gap. At 300, 600 and 900 K it is still rising at one of those limits."]}, "run_times": {"this_property": ["r²SCAN+SOC single point with band energies, 3 runs (14 atoms, 48 k-points): from 18 s (bands at 48 k-points) to 26 s (bands at 88 k-points) on 16 vCPUs (Intel Xeon), summing to 65 s.", "BoltzTraP2, band interpolation and Boltzmann transport (14 atoms, 11 bands, 150 irreducible k-points): 5 s on 4 vCPUs (AMD EPYC).", "BoltzTraP2, band interpolation and search for valleys (14 atoms, 11 bands, 150 irreducible k-points): 2 s on 4 vCPUs (AMD EPYC).", "Together these used 18 vCPU-minutes."]}}